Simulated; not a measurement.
{"formula": "BaCaNiF7", "space_group": "P2_1/c", "property": "relaxed structure and formation energy", "method": {"name": "r²SCAN+U (U = 2.4 eV on Ni)", "program": "dft", "known_error": "On oxides and halides with a U in our tests, it missed measured formation enthalpies by 0.03 eV per atom and volumes by 1% on average. Its competing phases and elements may have used any of our builds. Put on one zero, their energies agreed within 0.13 meV per atom in nine of ten, but about one magnetic run in fifty ended in another state."}, "notes": ["DFT took every step of the relaxation. No distortion of lower symmetry was looked for, except any that an order of spins or orbitals brings, so the crystal may be unstable against one.", "The hull is built from a list of measured and predicted phases of these elements, in the same method. Most of those were relaxed by a learned potential and then loosely by DFT, which in a few left the potential's cell as it was.", "The energies of the metals with a U, and of O₂, F₂ and Cl₂, each have a shift that is fitted to measured formation enthalpies.", "In our tests on fluorides of Cr and Co, the method favoured the metal's higher valence by about 0.2 eV per metal atom, which bears on the energy above the hull.", "A label such as F1 counts that element's sites, in the structure's order.", "The formation energy is relative to bcc Ba, fcc Ca, Ni's fitted energy and F₂'s fitted energy.", "In our tests on five chlorides and bromides, the gap in r²SCAN with a U was up to 1.5 eV too narrow. We have tested no fluoride, whose gap may be several eV too narrow.", "r²SCAN+U can choose the wrong magnetic order, or give one to a crystal that really has none."], "caution": "Some of these results are doubtful; see the notes after them.", "values": {"formation_energy_eV_per_atom": -3.29, "energy_above_hull_meV_per_atom": 58, "band_gap_eV": 1.7, "gap_is_direct": true, "least_direct_gap_eV": 1.7, "density_g_per_cm3": 4.38, "volume_Å3_per_atom": 13.99, "magnetic_order": "antiferromagnetic", "kind_of_order_is_decided_in_this_method": false, "net_moment_μB_per_formula_unit": 0.0, "dimensions_of_bonding": 3, "is_polar": false, "nearest_neighbours_Å": {"Ni–F": 1.84, "Ca–F": 2.2, "Ba–F": 2.59}, "neighbours": {"Ba": "11 F at 2.59 to 3.23 Å", "Ca": "8 F (7 at 2.20 to 2.48 and 1 at 2.92 Å) [1 more F at 3.33 Å]", "Ni": "6 F at 1.84 to 1.96 Å [NiF₆ octahedron, angles 82 to 101°]", "F1 and F7": "1 Ni at 1.88 to 1.96 Å, 1 Ca at 2.29 to 2.48 Å and 2 Ba at 2.89 to 3.07 Å", "F2": "1 Ca at 2.20 Å and 2 Ba at 2.59 and 2.60 Å", "F3": "1 Ni at 1.93 Å and 2 Ca at 2.28 and 2.44 Å", "F4": "1 Ni at 1.90 Å, 1 Ca at 2.35 Å and 2 Ba at 2.76 and 3.23 Å", "F5": "1 Ni at 1.92 Å, 2 Ca at 2.27 and 2.92 Å and 1 Ba at 2.86 Å", "F6": "1 Ni at 1.84 Å and 2 Ba at 2.73 and 2.75 Å"}, "shortest_distances_of_other_pairs_Å": {"Ca–Ni": 3.29, "Ba–Ni": 3.74, "Ca–Ca": 3.95}, "lowest_mixture_of_other_formulas": [{"formula": "BaNiF5", "space_group": "P2_12_12_1", "share_of_atoms": 0.7, "formation_energy_eV_per_atom": -2.958, "structure_is_by_analogy": true}, {"formula": "CaF2", "space_group": "Fm-3m", "share_of_atoms": 0.3, "formation_energy_eV_per_atom": -4.259, "structure_is_from": "the Materials Project"}], "energy_above_that_mixture_meV_per_atom": 58, "lower_form_from_a_second_start": {"space_group": "P2_1/c", "cell": {"a": 5.555, "b": 10.859, "c": 9.206, "beta": 93.33}, "sites": [["Ba", "4e", 0.2237, 0.1565, 0.475], ["Ca", "4e", 0.2313, 0.575, 0.3677], ["Ni", "4e", 0.3065, 0.6585, 0.7017], ["F", "4e", 0.0256, 0.743, 0.7839], ["F", "4e", 0.1247, 0.5227, 0.1433], ["F", "4e", 0.1319, -0.0305, 0.113], ["F", "4e", 0.2348, 0.7449, 0.5407], ["F", "4e", 0.4187, 0.1044, 0.9118], ["F", "4e", 0.3878, 0.5639, 0.8549], ["F", "4e", 0.5028, 0.7138, 0.2788]]}}, "structure": {"cell": {"a": 5.498, "b": 10.88, "c": 9.361, "beta": 92.04}, "sites": [["Ba", "4e", 0.2308, 0.1548, 0.4758], ["Ca", "4e", 0.2253, 0.5741, 0.3648], ["Ni", "4e", 0.3043, 0.6539, 0.7025], ["F", "4e", 0.03, 0.7346, 0.773], ["F", "4e", 0.116, 0.5241, 0.1437], ["F", "4e", 0.1467, -0.0152, 0.1104], ["F", "4e", 0.2228, 0.7369, 0.5291], ["F", "4e", 0.4151, 0.1084, 0.9022], ["F", "4e", 0.3975, 0.5592, 0.858], ["F", "4e", 0.5037, 0.7093, 0.2772]], "relaxed_in": "r²SCAN+U (U = 2.4 eV on Ni)", "before_relaxation": {"source": "a calculated one from the Materials Project", "space_group": "P2_1/c", "cell": {"a": 5.7, "b": 10.595, "c": 9.924, "beta": 91.77}, "sites": [["Ba", "4e", 0.2379, 0.1667, 0.4928], ["Ca", "4e", 0.2084, 0.592, 0.3221], ["Ni", "4e", 0.3087, 0.6223, 0.6924], ["F", "4e", 0.0375, 0.7024, 0.7627], ["F", "4e", 0.1138, 0.5429, 0.1148], ["F", "4e", 0.157, 0.0324, 0.1323], ["F", "4e", 0.2205, 0.7011, 0.5234], ["F", "4e", 0.4066, 0.0789, 0.8918], ["F", "4e", 0.4071, 0.5436, 0.8536], ["F", "4e", 0.4915, 0.7267, 0.2524]]}}, "notes_on_the_results": {"notes": ["The lowest orders that were compared lie within 1 meV per magnetic atom of each other, so in this method the crystal would order only below about 10 K, if at all, unless other pairs of spins couple more strongly.", "The crystal's relaxation moved far from the starting structure.", "Through its 11 F, Ba shares faces with 1 Ca and 1 Ni, edges with 4 Ba, 2 Ca and 2 Ni, and corners with 2 Ba, 3 Ca and 2 Ni. Through its 8 F, Ca shares faces with 1 Ba and 1 Ni, edges with 2 Ba, 2 Ca and 1 Ni, and corners with 3 Ba and 2 Ni. Through its 6 F, Ni shares faces with 1 Ba and 1 Ca, edges with 2 Ba and 1 Ca, and corners with 2 Ba and 2 Ca.", "Started from a learned potential's guess instead, DFT relaxes the crystal into another form, with space group P2_1/c and 13.86 Å³ per atom, which is 19 meV per atom lower, and which the energy above the hull doesn't count. That form is antiferromagnetic, with moments of up to 0.91 μB within atomic spheres.", "Neighbours in that form: Ba has 11 F at 2.57 to 3.20 Å. Ca has 8 F (7 at 2.19 to 2.44 and 1 at 2.75 Å). Ni has 6 F at 1.78 to 2.00 Å [NiF₆ octahedron, uneven bonds, angles 82 to 98°]. F1 and F7 have 1 Ni at 1.88 to 2.00 Å, 1 Ca at 2.32 to 2.39 Å and 2 Ba at 2.84 to 3.00 Å. F2 has 1 Ca at 2.19 Å and 2 Ba at 2.57 and 2.61 Å. F3 has 1 Ni at 1.86 Å and 2 Ca at 2.34 and 2.40 Å. F4 has 1 Ni at 1.78 Å, 1 Ca at 2.44 Å and 2 Ba at 2.76 and 3.20 Å. F5 has 1 Ni at 1.99 Å, 2 Ca at 2.23 and 2.75 Å and 1 Ba at 2.89 Å. F6 has 1 Ni at 1.78 Å and 2 Ba at 2.78 and 2.81 Å. The shortest Ca–Ni distance is 3.21 Å, Ba–Ni 3.74 Å and Ca–Ca 3.99 Å.", "The other values and the later notes are of the crystal, and not of that form.", "No other structure of this formula was found to lie lower.", "The magnetic order is undecided, since the lowest states are too close to rank with confidence.", "Occupations of the d shells' natural orbitals, out of 1 for each spin, with U = 2.4 eV on Ni: Ni, majority 1.00 × 4, 0.99 and minority 1.00 × 2, 0.37, 0.24, 0.17.", "The electrons with a U may settle in several states, and this is the lowest that a search found in this cell.", "The band gap is direct, at Γ. The conduction bands are as low at the zone-boundary point k = (0.5, 0.5, 0), to within 0.01 eV. Here k is in the reciprocal axes of the conventional cell."]}, "run_times": {"relaxation_and_ground_state": ["The learned potential PET-OMat, first guess at the structure, which DFT may not use (40 atoms): 9 s on 4 vCPUs (AMD EPYC).", "r²SCAN+U single point, 48 runs (spin-polarised): from 12 s (40 atoms, 24 k-points, light settings) to 4.6 min (40 atoms, 72 k-points) on 16 vCPUs, summing to 41 min.", "r²SCAN+U single point, 2 runs (40 atoms, 20 k-points, light settings): 23 to 29 s each on 4 vCPUs (Intel Xeon).", "r²SCAN+U search for the lowest filling of the orbitals, 5 runs (40 atoms, 4 k-points, spin-polarised, light settings): 88 s to 43 min each on 4 vCPUs (Intel Xeon), summing to 95 min.", "r²SCAN+U relaxation, 3 runs (40 atoms, spin-polarised): from 60 s (12 k-points, 10 steps) to 1.8 min (45 k-points, 9 steps) on 16 vCPUs (Intel Xeon), summing to 3.9 min.", "r²SCAN+U single point with band energies, 2 runs (40 atoms, 72 k-points, spin-polarised): 1.9 min (bands at 30 k-points) and 3.7 min (bands at 75 k-points) on 16 vCPUs (Intel Xeon).", "Together these used 20 vCPU-hours."]}}